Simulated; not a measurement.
{"formula": "Li10N3At", "space_group": "P-6m2", "property": "relaxed structure and formation energy", "method": {"name": "r²SCAN", "program": "our DFT code", "known_error": "On compounds other than oxides and halides in our tests, it missed measured formation enthalpies by 0.06 eV per atom and volumes by 1.6% on average."}, "notes": ["A learned potential took the relaxation's first steps, and DFT finished it. No distortion of lower symmetry was looked for, except any that an order of spins or orbitals brings, so the crystal may be unstable against one.", "The values with spin–orbit coupling rest on a further run, with no atom moved. All the others leave it out. In our tests on six compounds, our DFT code and VASP differed by 0.01 eV per atom on average in the coupling's effect on the formation energy.", "The hull is built from a list of measured and predicted phases of these elements, in the same method. Most of those were relaxed by a learned potential and then loosely by DFT, which in a few left the potential's cell as it was.", "A label such as Li1 counts that element's sites, in the structure's order.", "The formation energy is relative to bcc Li, N₂ molecules and solid At₂ (a calculated form, as the solid has never been made).", "Our list of phases has no other structure of this formula, so none was compared.", "Nearly all the compounds of At from which the hull is built are copies of like elements' compounds, so a missing competing phase is likelier than usual.", "Spin–orbit coupling, left out unless a result names it, is strong in At. In our r²SCAN tests it raised four astatides' formation energies by 0.2 eV per At atom, lowered KAtF₄'s by as much, and narrowed the astatides' gaps by up to 0.9 eV.", "Astatine has no stable isotope, so this crystal is radioactive.", "The gap in r²SCAN is typically 20 to 30% too narrow, by our tests."], "values": {"formation_energy_eV_per_atom": -0.566, "energy_above_hull_meV_per_atom": 0, "band_gap_eV": 1.89, "gap_is_direct": false, "least_direct_gap_eV": 2.14, "density_g_per_cm3": 2.81, "volume_Å3_per_atom": 13.58, "magnetic_order": "none", "formation_energy_with_spin_orbit_eV_per_atom": -0.549, "band_gap_with_spin_orbit_eV": 1.87, "least_direct_gap_with_spin_orbit_eV": 2.0, "dimensions_of_bonding": 3, "is_polar": false, "nearest_neighbours_Å": {"Li–N": 1.97, "Li–At": 2.99}, "neighbours": {"Li1": "3 N at 2.04 Å [LiN₃ trigonal plane]", "Li2": "2 N at 2.05 Å, 7 Li (1 at 2.06, 2 at 2.60 and 4 at 2.85 Å) and 2 At at 2.99 Å", "Li3": "2 N at 1.99 Å (161° apart), 8 Li (2 at 2.52, 2 at 2.60 and 4 at 2.79 Å) and 2 At at 3.47 Å", "Li4": "2 N at 1.97 Å (179° apart)", "N": "7 Li at 1.97 to 2.05 Å [NLi₇ pentagonal bipyramid]", "At": "12 Li (6 at 2.99 and 6 at 3.47 Å)"}, "lowest_mixture_of_other_formulas": [{"formula": "Li7N2At", "space_group": "R3m", "share_of_atoms": 0.714, "formation_energy_eV_per_atom": -0.613, "structure_is_by_analogy": true}, {"formula": "Li3N", "space_group": "P6/mmm", "share_of_atoms": 0.286, "formation_energy_eV_per_atom": -0.446, "structure_is_from": "the Materials Project"}], "energy_above_that_mixture_meV_per_atom": 0}, "structure": {"cell": {"a": 7.462, "c": 3.944}, "sites": [["Li", "1a", 0, 0, 0], ["Li", "3j", 0.1595, 0.8405, 0], ["Li", "3j", 0.554, 0.446, 0], ["Li", "3k", 0.8412, 0.1588, 0.5], ["N", "3j", 0.8424, 0.1576, 0], ["At", "1d", "1/3", "2/3", 0.5]], "relaxed_in": "r²SCAN", "before_relaxation": {"source": "a guess, made by putting other elements into another crystal's structure, with its cell estimated from like compounds, by learned potentials and a fit to DFT's volumes", "space_group": "P-6m2", "cell": {"a": 7.445, "c": 3.912}, "sites": [["Li", "1a", 0, 0, 0], ["Li", "3j", 0.1595, 0.8405, 0], ["Li", "3j", 0.5536, 0.4464, 0], ["Li", "3k", 0.8419, 0.1581, 0.5], ["N", "3j", 0.8429, 0.1571, 0], ["At", "1d", "1/3", "2/3", 0.5]]}}, "notes_on_the_results": {"notes": ["Through its 3 N, Li1 shares edges with 3 Li, and corners with 12 Li (Li–N–Li 90 to 141°). Through its 2 N, Li2 shares an edge with 1 Li, and corners with 10 Li (Li–N–Li 80 to 159°). Through their 2 N, Li3 and Li4 each share corners with 12 Li (Li–N–Li 79 to 179°). That count leaves out At.", "The relaxed crystal is itself among the listed phases, one built by analogy with a form of Li₁₀N₃Br.", "No moments survive from a start with parallel spins.", "The band gap is indirect, from H to A. The least direct gap lies at Γ."]}, "run_times": {"relaxation_and_ground_state": ["The learned potential PET-MAD, first guess at the structure, which DFT may not use (14 atoms): 18 s on 4 vCPUs (AMD EPYC).", "Our DFT code, r²SCAN single point, 3 runs (14 atoms): from 3 s (45 k-points) to 17 s (54 k-points, spin-polarised) on 4 vCPUs (AMD EPYC), summing to 29 s.", "Our DFT code, r²SCAN relaxation (14 atoms, 54 k-points, 6 steps): 22 s on 4 vCPUs (AMD EPYC).", "Our DFT code, r²SCAN single point with band energies, 3 runs (14 atoms, 54 k-points): from 10 s (bands at 55 k-points) to 13 s (bands at 12 k-points) on 4 vCPUs, summing to 36 s.", "Our DFT code, r²SCAN+SOC single point with band energies (14 atoms, 45 k-points, bands at 9 k-points): 9 s on 16 vCPUs (AMD EPYC).", "Together these used 9.4 vCPU-minutes."]}}